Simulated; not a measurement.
{"formula": "Pu3Co", "space_group": "Cmcm", "property": "orbital make-up of the electronic states", "method": {"name": "r²SCAN, with Löwdin's projections of the states", "program": "our DFT code", "known_error": "In our tests on 61 crystals, our DFT code and VASP agreed within 0.05 eV on a centre and 1 point on a share nine times in ten, but another choice of orbitals often changes a share by 10 to 60% of itself, and typically moves a centre by 0.1 eV, or by 0.3 for an early metal's d and 0.7 for a metal's p."}, "notes": ["Our DFT code projects the states on free atoms' orbitals, made orthogonal by Löwdin's method, and our own script averages over energy, so counts and shares are approximate.", "A shell's centre is the mean energy of the middle 80% of its filled states, over all its element's atoms, and its marks are the means around their 10% and 90% points. Its count includes its share of the bonds, so a formally empty shell has one too.", "Energies are from the Fermi level, and states are counted down to −12 eV, or −17 for Pu 6d. A shell may have gaps between its marks, so its centre is a mean and needn't be a level. Weight in a distant band can pull a mark far out, and the centre too.", "In reality the 5f states of Pu are much changed by spin–orbit coupling and by correlation, which are left out, so their figures are only a rough guide.", "Densities of states are of both spins, and are converged to about 5%, except beside narrow peaks and in dips. Those at the Fermi level are averaged over about 0.1 eV, so beside a steep edge they take in its tail.", "The rest of the states lies in shells that aren't named, such as most elements' outer s, or in no orbital, as between the atoms. Most metals' empty p shells aren't projected on, so their neighbours' counts and shares take in part of that weight.", "The d shell of Pu is wide enough to take in part of the neighbours' states, so its weight in the filled states and at the Fermi level can be too high.", "The remaining notes are on the crystal's structure and ground state.", "A partly filled 5f shell has several states in r²SCAN, and a calculation can end in one that is up to 0.1 eV per atom above the lowest, with another gap and another ranking of the magnetic orders. In our tests, r²SCAN's volumes for metals with moments on plutonium ran from 6% too small to 10% too large.", "The ground state's moments on plutonium are the spins alone, without the orbital moments that spin–orbit coupling brings. The real moments on plutonium, and their order, may be quite different, and in many such metals they vanish.", "DFT can miss strong correlation in the 5f bands of plutonium, so the real states at the Fermi level may be quite different.", "r²SCAN can give a metal moments that are too large, or that the real one lacks, and can choose the wrong order."], "caution": "The crystal's structure or ground state is in some doubt; see the notes after the results.", "structure": {"cell": {"a": 3.496, "b": 11.691, "c": 9.204}, "sites": [["Pu", "4c", 0, 0.0761, 0.25], ["Pu", "8f", 0, 0.3636, 0.0603], ["Co", "4c", 0, 0.7684, 0.25]], "relaxed_in": "r²SCAN", "starting_structure": "a measured one from the Crystallography Open Database"}, "values": {"filled_shells": {"Pu 6d": {"electrons_per_atom": 2.3, "centre_eV": -1.91, "lower_mark_eV": -3.4, "upper_mark_eV": -0.5}, "Pu 5f": {"electrons_per_atom": 5.3, "centre_eV": -1.22, "lower_mark_eV": -2.0, "upper_mark_eV": -0.4}, "Co 3d": {"electrons_per_atom": 7.7, "centre_eV": -2.39, "lower_mark_eV": -3.1, "upper_mark_eV": -0.9}}, "states_at_the_fermi_level_per_eV_per_atom": 1.79, "mean_states_per_eV_per_atom_in_ranges_from_the_fermi_level": {"−1.5 to 0 eV": 2.65, "−0.3 to 0 eV": 1.43, "0 to 0.3 eV": 2.89, "0 to 1.5 eV": 1.79}, "shares_at_the_fermi_level_percent": {"Pu 5f": 72, "Pu 6d": 16, "Co 3d": 8, "the rest": 4}, "states_at_the_fermi_level_per_eV_per_atom_of_its_element": {"Pu 6d": 0.39, "Pu 5f": 1.73, "Co 3d": 0.55}}, "ground_state": {"method": "r²SCAN", "program": "our DFT code", "energy_above_hull_meV_per_atom": 0, "magnetic_order": "antiferromagnetic"}, "notes_on_the_results": {"notes": ["Within 1.5 eV of the Fermi level the density of states, per eV and atom and averaged over about 0.1 eV, is highest (4.38) at −1.40 eV. It stays above half of that from −1.83 to −0.58 eV, which reaches beyond those 1.5 eV. Within 1.5 eV of the Fermi level it is lowest (1.18) at the upper end of that range.", "The remaining notes are on the crystal's structure and ground state.", "Its volume ends 7% larger and its cell's b ends 7% longer than in the measured structure from which it began, which is beyond the usual error."]}, "run_times": {"this_property": ["Our DFT code, r²SCAN single point with density of states (16 atoms, 120 k-points, 798-point k-mesh for the density of states, spin-polarised): 4.0 min on 16 vCPUs (AMD EPYC)."]}}